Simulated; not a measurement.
{"material": "amorphous SiO₂/largely crystalline HfO₂ with an oxide layer of 75% Ca and 25% Sr", "family": "dipole layers between amorphous silica and largely crystalline hafnia", "design": {"dopant": "Sr", "codopant": "Ca", "share": 75}, "added_cations_1e14_per_cm2": {"Ca": 5.44, "Sr": 1.81}, "method": "Learned potentials made this structure. NEP89 quenched the two films, and PET-MAD relaxed them, and then, with every mass set to 25 u, melted the middle of the stack at 5000 K, held it at 3200 K for 4.5 ps, cooled it to 1400 K in 9 ps and then to 100 K, and relaxed it. r²SCAN at 500 eV (PAW, Γ point, dipole correction) then relaxed it for up to 12 steps, towards 0.12 eV/Å. Atoms tagged 0 stayed where the potentials put them, and those tagged 2 moved as one body. The undoped stacks' and crystalline oxides' values were calculated beforehand in the DFT code, with the same PAW files. A threshold shift is the vacuum step of a blank, which is the same stack with a layer of HfO₂, less this stack's.", "check_against_measurements": "This method missed its check: for six elements, differences between mean shifts were 0.32 V off, where 0.25 was allowed and predicting no change gives 0.44. That supports a large change's direction, and not its size. The other quantities are unchecked. No measured shift was compared for Ca. Measured with Sr alone, in other stacks: the most negative of five caps of unknown dose (Kirsch et al., Applied Physics Letters, 2008), whose shifts were 0.25 to 0.6 V in size (Sivasubramani et al., VLSI Symposium 2007).", "limits": "There is no silicon channel, gate metal or fixed charge, and the layer was put at the interface by hand. The potentials have no explicit long-range electrostatics. PET-MAD's energies favour large dipoles more than r²SCAN's do, so it probably exaggerates differences between layers. The slab's free faces can set its gap. The melt's height is fixed by an assumed volume for each oxide, which the added thickness mostly repeats.", "note": "This is one small glass. Its step scatters from glass to glass by 0.6 to 1.2 V, depending on the layer, so only the mean of many is a prediction. A state's shares are as the DFT code divides it among the atoms, and another division would give other shares.", "zero_of_the_shifts": "The blank only adds HfO₂ to HfO₂, which should shift nothing, yet its vacuum step lies 0.26 ± 0.05 V from that of the stack with no layer, for an unknown cause. So the zero of these shifts is unsure by about that much, and those from the blank were mostly more negative than the measured ones.", "threshold_shift_of_all_cells_V": {"mean": -0.994, "standard_error": 0.088, "cells": 128, "mean_from_the_stack_with_no_layer": -0.729}, "r2SCAN": {"vacuum_step_hafnia_less_silica_eV": -0.636, "slab_gap_eV": 3.865, "highest_filled_state_shares": {"Si": 0.0, "O": 0.93, "Hf": 0.03, "Ca": 0.02, "Sr": 0.01}, "lowest_empty_state_shares": {"Si": 0.0, "O": 0.44, "Hf": 0.56, "Ca": 0.0, "Sr": 0.0}, "threshold_shift_V": -0.904, "largest_force_left_eV_per_angstrom": 0.096, "dopants": {"Ca": {"effective_coordination_number": 5.13, "oxygen_bond_angstrom": 2.344, "share_of_its_oxygens_on_Si": 0.42, "share_of_its_oxygens_on_Hf": 0.67}, "Sr": {"effective_coordination_number": 5.58, "oxygen_bond_angstrom": 2.603, "share_of_its_oxygens_on_Si": 0.5, "share_of_its_oxygens_on_Hf": 0.67}}, "Si_O_Si_bridges": 42, "oxygens_on_one_Si": 12, "O_O_bonds": 0}, "structure_from_the_learned_potentials": {"cell_angstrom": [10.5, 10.5, 29.0], "elements": "Si O Si O O O O Si Si Si O Si Si O O O O O Si O O O Si Si O O Si O O Si Si O Si O O O O O Si O O Si O O O O O Si Si O O O O Si Si O O O O O O Si Si O O O O Si O Si O O O Hf Hf O Hf Hf O Hf Hf O O O O O O O O O Hf Hf Hf O O O O O O O Hf Hf Hf Hf O O O O Hf O O O Hf O O Hf O O O O O Hf O O O O O Hf O O O O Hf O Hf Hf Hf Hf O O O O O Hf O Ca O O Ca Ca O O Sr Ca O Ca O O Ca Sr", "tags": "1111100100001101100111010101011000010011100001010010110000011100101110112221112112112111112221111212111212121111121222121121221211121111121112211111111111111111", "positions_angstrom": [[6.169, 6.081, 9.58], [3.682, 7.86, 15.315], [2.896, 3.391, 10.292], [2.01, 7.339, 13.467], [7.283, 0.096, 9.95], [4.228, 0.771, 6.024], [3.615, 0.023, 8.378], [0.689, 7.092, 10.012], [8.544, 1.323, 6.14], [1.654, 8.799, 6.644], [7.317, 7.693, 6.121], [6.32, 3.353, 6.176], [4.543, 9.062, 16.114], [6.964, 2.86, 10.175], [10.498, 6.438, 8.565], [4.312, 8.415, 12.85], [0.186, 8.558, 10.416], [3.289, 8.769, 6.475], [4.272, 9.977, 6.993], [7.115, 6.056, 10.843], [0.335, 10.355, 12.33], [3.454, 9.949, 16.896], [1.027, 1.058, 5.855], [5.707, 3.106, 9.178], [3.034, 5.487, 8.041], [4.246, 2.603, 9.701], [7.544, 6.204, 6.763], [2.273, 7.197, 9.832], [8.376, 9.32, 8.004], [7.377, 10.498, 11.58], [7.598, 2.93, 11.751], [3.107, 3.1, 7.15], [0.102, 6.146, 6.985], [7.594, 2.522, 5.591], [7.888, 10.376, 5.724], [9.119, 3.434, 11.571], [9.104, 5.886, 6.456], [1.35, 9.315, 8.185], [9.618, 9.547, 13.2], [9.79, 0.396, 9.879], [0.186, 6.126, 11.205], [2.081, 4.222, 7.685], [1.308, 1.248, 7.46], [0.946, 4.78, 6.678], [2.177, 1.953, 5.077], [7.806, 1.391, 12.231], [8.712, 1.345, 7.784], [5.627, 9.138, 13.477], [7.343, 9.203, 6.724], [6.665, 4.953, 6.183], [8.473, 9.386, 12.045], [1.139, 9.95, 5.597], [5.969, 10.15, 12.262], [3.432, 6.13, 9.495], [8.544, 0.18, 8.908], [5.803, 9.532, 7.116], [6.145, 2.661, 7.654], [0.892, 7.412, 6.335], [7.179, 6.339, 8.342], [6.547, 3.693, 12.684], [1.674, 3.594, 9.153], [0.417, 10.117, 10.72], [2.012, 0.276, 8.572], [4.918, 3.121, 5.339], [3.371, 4.943, 10.614], [10.025, 1.533, 5.495], [1.749, 0.37, 10.157], [3.574, 7.27, 13.717], [5.523, 4.689, 9.087], [3.613, 2.255, 5.85], [4.817, 6.989, 9.57], [6.749, 8.094, 13.92], [1.99, 9.663, 22.074], [8.996, 7.992, 23.205], [0.257, 5.555, 21.596], [0.263, 6.508, 19.658], [9.01, 2.64, 20.975], [7.468, 0.174, 18.827], [9.005, 4.566, 22.102], [1.749, 3.719, 15.554], [3.813, 4.314, 18.27], [7.246, 6.747, 23.332], [7.062, 8.697, 19.253], [7.196, 1.135, 20.765], [5.494, 1.6, 22.779], [3.746, 4.205, 16.223], [4.015, 8.711, 19.462], [5.246, 3.015, 18.822], [4.432, 5.907, 13.68], [9.405, 9.689, 19.313], [3.737, 0.264, 22.612], [7.238, 0.264, 22.623], [5.493, 8.0, 23.198], [7.916, 10.46, 16.899], [3.642, 3.698, 20.512], [0.206, 0.581, 16.843], [1.876, 7.225, 17.581], [3.748, 9.186, 23.915], [9.429, 7.476, 17.508], [8.996, 1.596, 22.795], [0.276, 0.662, 18.807], [0.374, 6.12, 13.406], [3.616, 0.178, 18.853], [3.757, 5.559, 21.595], [1.721, 4.308, 17.753], [1.995, 1.6, 22.777], [5.529, 0.419, 18.564], [1.985, 7.093, 21.398], [9.06, 1.32, 15.917], [7.314, 5.814, 15.605], [5.376, 5.601, 18.004], [9.23, 4.671, 17.514], [1.945, 2.643, 20.978], [5.507, 4.572, 22.092], [7.335, 6.218, 19.634], [0.236, 0.262, 22.622], [5.487, 7.092, 21.392], [3.746, 6.745, 23.335], [1.646, 9.645, 19.05], [0.242, 9.182, 23.923], [9.085, 5.301, 13.597], [5.54, 7.319, 19.131], [7.236, 9.185, 23.923], [7.788, 2.876, 16.036], [2.006, 4.57, 22.093], [0.247, 6.741, 23.341], [7.285, 3.658, 20.512], [7.261, 5.556, 21.594], [0.244, 1.21, 20.85], [5.228, 9.911, 14.892], [2.106, 1.734, 19.015], [5.495, 9.665, 22.063], [0.342, 5.799, 17.636], [2.378, 2.206, 14.61], [8.847, 4.54, 15.502], [8.89, 7.753, 19.387], [5.483, 2.68, 20.895], [1.992, 7.995, 23.203], [3.851, 1.106, 20.766], [3.609, 6.115, 19.607], [10.29, 2.921, 15.22], [8.999, 7.089, 21.397], [8.99, 9.659, 22.077], [2.19, 7.758, 19.425], [1.58, 4.553, 13.68], [7.193, 4.056, 18.166], [0.241, 3.691, 20.517], [0.307, 5.685, 15.592], [6.929, 5.956, 13.101], [7.823, 8.17, 15.935], [2.432, 2.705, 11.62], [9.236, 0.115, 14.346], [4.124, 3.408, 13.328], [9.028, 4.991, 10.114], [5.56, 8.16, 17.032], [5.14, 6.009, 15.857], [8.952, 1.816, 18.946], [10.032, 8.165, 13.907], [0.629, 2.443, 12.912], [1.281, 8.922, 15.921]]}, "structure_after_r2SCAN": {"cell_angstrom": [10.5, 10.5, 29.0], "elements": "Si O Si O O O O Si Si Si O Si Si O O O O O Si O O O Si Si O O Si O O Si Si O Si O O O O O Si O O Si O O O O O Si Si O O O O Si Si O O O O O O Si Si O O O O Si O Si O O O Hf Hf O Hf Hf O Hf Hf O O O O O O O O O Hf Hf Hf O O O O O O O Hf Hf Hf Hf O O O O Hf O O O Hf O O Hf O O O O O Hf O O O O O Hf O O O O Hf O Hf Hf Hf Hf O O O O O Hf O Ca O O Ca Ca O O Sr Ca O Ca O O Ca Sr", "tags": "1111100100001101100111010101011000010011100001010010110000011100101110112221112112112111112221111212111212121111121222121121221211121111121112211111111111111111", "positions_angstrom": [[6.077, 6.094, 9.506], [3.156, 8.03, 15.059], [2.839, 3.405, 10.308], [1.602, 7.382, 13.108], [7.206, 0.184, 9.846], [4.228, 0.771, 6.024], [3.615, 0.023, 8.378], [0.594, 7.072, 10.026], [8.544, 1.323, 6.14], [1.654, 8.799, 6.644], [7.317, 7.693, 6.121], [6.32, 3.353, 6.176], [4.038, 9.218, 15.86], [6.857, 2.957, 10.169], [10.498, 6.438, 8.565], [3.906, 8.513, 12.603], [0.106, 8.557, 10.395], [3.289, 8.769, 6.475], [4.272, 9.977, 6.993], [6.955, 6.042, 10.809], [0.153, 10.344, 12.319], [2.962, 10.111, 16.658], [1.027, 1.058, 5.855], [5.622, 3.139, 9.144], [3.034, 5.487, 8.041], [4.175, 2.618, 9.69], [7.544, 6.204, 6.763], [2.185, 7.156, 9.893], [8.376, 9.32, 8.004], [7.131, 10.538, 11.468], [7.355, 2.968, 11.784], [3.107, 3.1, 7.15], [0.102, 6.146, 6.985], [7.594, 2.522, 5.591], [7.888, 10.376, 5.724], [8.905, 3.42, 11.665], [9.104, 5.886, 6.456], [1.35, 9.315, 8.185], [9.348, 9.601, 13.11], [9.758, 0.414, 9.898], [-0.03, 6.106, 11.152], [2.081, 4.222, 7.685], [1.308, 1.248, 7.46], [0.946, 4.78, 6.678], [2.177, 1.953, 5.077], [7.472, 1.408, 12.219], [8.712, 1.345, 7.784], [5.213, 9.236, 13.239], [7.343, 9.203, 6.724], [6.665, 4.953, 6.183], [8.232, 9.435, 11.939], [1.139, 9.95, 5.597], [5.659, 10.168, 11.994], [3.365, 6.138, 9.503], [8.544, 0.18, 8.908], [5.803, 9.532, 7.116], [6.145, 2.661, 7.654], [0.892, 7.412, 6.335], [7.179, 6.339, 8.342], [6.27, 3.728, 12.68], [1.643, 3.602, 9.142], [0.376, 10.101, 10.722], [2.012, 0.276, 8.572], [4.918, 3.121, 5.339], [3.346, 4.947, 10.616], [10.025, 1.533, 5.495], [1.716, 0.347, 10.163], [3.136, 7.388, 13.476], [5.433, 4.718, 8.966], [3.613, 2.255, 5.85], [4.739, 7.018, 9.519], [6.321, 8.202, 13.733], [1.375, 9.792, 21.883], [8.381, 8.12, 23.013], [-0.358, 5.684, 21.404], [-0.329, 6.638, 19.476], [8.391, 2.769, 20.791], [6.899, 0.302, 18.623], [8.391, 4.694, 21.91], [1.235, 3.797, 15.461], [3.244, 4.459, 18.108], [6.632, 6.875, 23.141], [6.483, 8.834, 19.068], [6.592, 1.255, 20.571], [4.88, 1.728, 22.587], [3.234, 4.332, 16.064], [3.424, 8.857, 19.259], [4.642, 3.127, 18.634], [4.013, 6.031, 13.531], [8.834, 9.799, 19.14], [3.122, 0.393, 22.42], [6.624, 0.392, 22.431], [4.879, 8.129, 23.006], [7.379, 10.572, 16.7], [3.041, 3.825, 20.334], [-0.348, 0.764, 16.696], [1.326, 7.327, 17.407], [3.134, 9.315, 23.723], [8.87, 7.578, 17.333], [8.382, 1.724, 22.603], [-0.308, 0.788, 18.652], [-0.028, 6.19, 13.341], [3.054, 0.32, 18.639], [3.142, 5.687, 21.403], [1.171, 4.421, 17.606], [1.381, 1.728, 22.585], [4.966, 0.531, 18.369], [1.37, 7.221, 21.206], [8.534, 1.434, 15.717], [6.77, 5.893, 15.444], [4.792, 5.75, 17.844], [8.677, 4.768, 17.327], [1.334, 2.78, 20.792], [4.892, 4.701, 21.9], [6.743, 6.35, 19.446], [-0.379, 0.39, 22.43], [4.872, 7.22, 21.2], [3.132, 6.873, 23.144], [1.071, 9.767, 18.766], [-0.373, 9.31, 23.731], [8.623, 5.48, 13.44], [4.96, 7.475, 18.949], [6.621, 9.313, 23.732], [7.247, 2.98, 15.829], [1.391, 4.698, 21.902], [-0.368, 6.869, 23.15], [6.67, 3.786, 20.319], [6.647, 5.685, 21.403], [-0.366, 1.352, 20.671], [4.762, 10.036, 14.631], [1.51, 1.862, 18.847], [4.881, 9.793, 21.871], [-0.227, 5.907, 17.476], [1.905, 2.256, 14.596], [8.32, 4.636, 15.308], [8.299, 7.868, 19.202], [4.878, 2.799, 20.712], [1.378, 8.124, 23.012], [3.259, 1.217, 20.57], [3.003, 6.254, 19.428], [9.772, 3.026, 15.044], [8.385, 7.217, 21.205], [8.375, 9.788, 21.886], [1.603, 7.894, 19.242], [1.155, 4.598, 13.594], [6.612, 4.19, 17.95], [-0.375, 3.826, 20.326], [-0.182, 5.769, 15.448], [6.465, 6.047, 12.985], [7.346, 8.29, 15.743], [2.317, 2.744, 11.628], [8.912, 0.174, 14.221], [3.816, 3.434, 13.469], [8.842, 4.964, 10.153], [5.02, 8.309, 16.809], [4.6, 6.184, 15.712], [8.355, 1.944, 18.763], [9.699, 8.236, 13.874], [0.365, 2.484, 12.806], [0.757, 9.135, 15.869]]}, "run_times": ["melt and quench of 2 cells with the learned potential PET-MAD, 64 runs (160 atoms): 1,913 to 5,039 s each on 4 vCPUs (AMD EPYC, Intel Xeon).", "r²SCAN relaxation, 128 runs (160 atoms): 140 to 830 s each on 16 vCPUs (AMD EPYC, Intel Xeon).", "HSE06 single point, 4 runs (160 atoms): 437 to 638 s each on 16 vCPUs (AMD EPYC)."]}